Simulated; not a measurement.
{"molecule": "RuF2Cl", "what": "How chlorodifluororuthenium ionises, takes up an electron and breaks into ions, in the gas", "formula": "ClF2Ru", "about": "Each species is calculated as one molecule in vacuum, in its lowest form found. Molecules are chosen to fill series, and some have never been made.", "series": ["The ions of MF2Cl, in the gas", "The ions of RuClX2, in the gas", "The ions of RuF2X, in the gas", "The ions of RuFₙCl, in the gas", "The ions of RuF₃₋ₙClₙ, in the gas", "The ions of RuF2Clₙ, in the gas", "Ions by the loss of F from MF2Cl, in the gas", "Ions by the loss of X from RuClX2, in the gas", "Ions by the loss of F from RuF2X, in the gas", "Ions by the loss of F from RuFₙCl, in the gas", "Ions by the loss of F from RuF₃₋ₙClₙ, in the gas", "Ions by the loss of F from RuF2Clₙ, in the gas", "Ions by the loss of Cl from MF2Cl, in the gas", "Ions by the loss of Cl from RuClX2, in the gas", "Ions by the loss of X from RuF2X, in the gas", "Ions by the loss of Cl from RuFₙCl, in the gas", "Ions by the loss of Cl from RuF₃₋ₙClₙ, in the gas"], "method": {"program": "PySCF 2.15.1, with density fitting. Our own code converges most of its orbitals, by direct minimisation, moves the atoms, and does some of its sums in a faster order.", "structures": "Relaxed in ωB97X-D3(BJ) and def2-TZVP (def2-SVP on C and H past 12 atoms), with core potentials beyond Kr, and with diffuse s and p functions for an anion. Differences of its forces gave the harmonic vibrations. Hirshfeld's charges and spins rest on spherical, spin-restricted Hartree–Fock atoms in their ground configurations, with fractional fillings.", "search": "A neutral's shapes, conformers and spins were searched with the learned potential OrbMol-v2, and then with DFT. Each ion was relaxed in its likely spins, first in def2-SVP, from the neutral's structure, from forms that the potential proposed and, with up to 8 atoms, from stretched and bent ones. It's the lowest form that any start reached, even if its bonds changed. Other isomers weren't searched for, and may lie lower.", "energies": "Differences of single points on those structures, with all electrons and scalar relativity (X2C), in x2c-TZVPPall with diffuse s, p and d functions (on H, x2c-TZVPall with a diffuse s). Each electronic state is the lowest found in ωB97X-D3(BJ), and the other methods start from it. Open shells are unrestricted, and so is a singlet where that was found to lower it. The main method is ωB97M-V, whose VV10 term is added after convergence, and B2GP-PLYP is a double hybrid. Each species has the spin that is lowest in ωB97M-V, unless all three other functionals put another lower. PBE0, and r²SCAN more so, tend to spread a hole or an extra electron too widely, which makes such ions too stable. An anion counts only if it holds its electron, in ωB97M-V and at its own structure, since the energy of one that doesn't depends on the basis.", "CCSD(T)": "On BHandHLYP's determinant of the same state, in x2c-QZVPPall with diffuse s to f functions (on H, x2c-TZVPPall with diffuse s and p). The empty orbitals are cut to the natural ones with fillings over about 10⁻⁴, and MP2 adds the rest. The valence is correlated, with the outer core of groups 1 to 12 and the filled d shell of groups 13 and 14. It isn't extrapolated to a complete basis.", "shared_terms": "Every method's value includes the same spin–orbit shift, from two-component X2C with Boettger's screening, in a split-valence basis, with 30% exact and 70% non-collinear Slater exchange, whose spin part is scaled where a transition metal's spin would otherwise change. In tests that scaling itself lowered a state by up to 0.14 eV (2% of an ionisation energy), and which states had it isn't recorded. The shift can also miss much of a degenerate level's lowering, which matters most in small radicals of heavy metals. Adiabatic values and thresholds are for 0 K, with the same unscaled zero-point energies. Vertical ones have none. An affinity is positive where the anion lies below the neutral.", "neutrals_whose_search_was_refined_in_PBE0-D3(BJ)_in_dft": ["RuF2"]}, "checks_against_measurements": ["On 24 measured vertical ionisation energies of transition metals' compounds (d⁰ and d¹⁰ halides and oxides, metallocenes and two carbonyls), ωB97M-V is off by a mean of 0.22 eV (2.3%), which passes the limit of 5% that was set beforehand, as do its trends. It had no case like this one, so this counts as unchecked.", "On 23 measured adiabatic ionisation energies of transition metals' compounds (small oxides, carbonyls, Cp compounds and three monofluorides), ωB97M-V is off by a mean of 0.22 eV (2.9%), which passes the limit of 5% that was set beforehand, as do its trends. It had no case like this one, so this counts as unchecked.", "On 36 measured adiabatic electron affinities of transition metals' compounds (mostly oxides and carbonyls, with only two halides), ωB97M-V is off by a mean of 0.20 eV (9.8%), which passes the limit of 12% that was set beforehand, as do its trends. It had no case like this one, so this counts as unchecked.", "On 14 measured vertical detachment energies (two thirds of them of metal halides' closed-shell anions), ωB97M-V is off by a mean of 0.13 eV (2.7%), but that is too few to judge. It gave no value for 1 more. Its mean signed error is -2.0%, and its largest is 0.22 eV. Its differences between related molecules are 17% off, and 5 of the 5 that are clearly not zero have the right sign. The other methods' mean errors are PBE0-D3(BJ) 11.1% on 14, r²SCAN-D4 15.0% on 14, B2GP-PLYP-D3(BJ) 5.4% on 14, CCSD(T) 1.2% on 14.", "On 16 measured thresholds of dissociative ionisation (of halomethanes, three hydrides and three carbonyls), ωB97M-V is off by a mean of 0.25 eV (2.1%), which passes the limit of 3% that was set beforehand, as do its trends. It had no case like this one, so this counts as unchecked.", "Vertical affinities and the other thresholds have no check of their own."], "check_of_the_search": "120 of these molecules, of up to 25 atoms, were drawn at random and calculated again from other starts, with twice the search. Of 63 main-group ones, 59 kept their ionisation energies and adiabatic affinity within 0.05 eV (about 0.5% of an ionisation energy), and in 1 a value changed by over 0.2 eV or only one search found the ion. Of 57 with a transition metal, 54 kept their ionisation energies and adiabatic affinity within 0.05 eV (about 0.5% of an ionisation energy), and in none a value changed by over 0.2 eV or only one search found the ion.", "check_in_a_second_code": "Psi4 1.11 repeated ωB97M-V's single points for 56 small molecules drawn at random, from its own first guess and with no search for the electronic state. Of 99 adiabatic ionisation energies and affinities, 88 agree within 0.02 eV (about 0.2% of an ionisation energy, or 1% of an affinity), and 9 differ by over 0.1 eV. In 8 of those Psi4's total energies are the higher, as they would be if it stopped in a higher state. The median difference is 0.3 meV. ", "doubts": ["Some of these results are doubtful; see the notes after them."], "ionisation": {"vertical_ionisation_energy": {"eV": {"ωB97M-V": 10.58, "PBE0-D3(BJ)": 10.32, "r²SCAN-D4": 9.94, "B2GP-PLYP-D3(BJ)": 10.51, "CCSD(T)": 10.35}, "agreement": "They agree on its sign, and span 0.64 eV (6% of ωB97M-V's).", "of_which_eV": {"spin–orbit": 0.02}}, "adiabatic_ionisation_energy": {"eV": {"ωB97M-V": 10.46, "PBE0-D3(BJ)": 10.2, "r²SCAN-D4": 9.88, "B2GP-PLYP-D3(BJ)": 10.16, "CCSD(T)": 10.27}, "agreement": "They agree on its sign, and span 0.58 eV (6% of ωB97M-V's).", "of_which_eV": {"zero-point": 0.02, "spin–orbit": 0.02}}, "the_ion's_relaxation_from_the_neutral's_structure_in_ωB97M-V_eV": -0.13, "the_orbital_that_is_emptied_in_ωB97M-V": {"percent_on": {"Ru 4d": 56, "Cl 3p": 42}, "rms_radius_Å": 1.5, "without_that_electron_it_is_a": "quintet"}}, "attachment": {"vertical_electron_affinity": {"eV": {"ωB97M-V": 2.79, "PBE0-D3(BJ)": 2.59, "r²SCAN-D4": 2.49, "B2GP-PLYP-D3(BJ)": 2.68, "CCSD(T)": 2.75}, "agreement": "They agree on its sign, and span 0.30 eV (11% of ωB97M-V's).", "of_which_eV": {"spin–orbit": 0.0}}, "adiabatic_electron_affinity": {"eV": {"ωB97M-V": 3.19, "PBE0-D3(BJ)": 2.95, "r²SCAN-D4": 2.83, "B2GP-PLYP-D3(BJ)": 3.15, "CCSD(T)": 3.26}, "agreement": "They agree on its sign, and span 0.43 eV (13% of ωB97M-V's).", "of_which_eV": {"zero-point": 0.05, "spin–orbit": -0.02}}, "anion's_vertical_detachment_energy": {"eV": {"ωB97M-V": 4.19, "PBE0-D3(BJ)": 3.88, "r²SCAN-D4": 3.64, "B2GP-PLYP-D3(BJ)": 4.05, "CCSD(T)": 4.03}, "agreement": "They agree on its sign, and span 0.55 eV (13% of ωB97M-V's).", "of_which_eV": {"spin–orbit": 0.01}}, "the_ion's_relaxation_from_the_neutral's_structure_in_ωB97M-V_eV": -0.38, "the_extra_electron's_orbital_in_the_relaxed_anion_in_ωB97M-V": {"percent_on": {"Ru 4d": 81, "Ru 5s": 13}, "rms_radius_Å": 1.2, "without_that_electron_it_is_a": "sextet"}}, "breaking": {"a_threshold_is": "The least energy that an electron has to bring, for two parts at rest in their lowest forms. An ion can appear later than that, since no barrier or rate of breaking is calculated, and attachment happens only at the molecule's resonances, which aren't calculated either. A negative threshold means that the step gives out energy. To break a bond into neutrals or an ion pair, an electron usually has to excite the molecule first, which can take several eV more than the energy given. Only the breaks that are listed were calculated, and another, such as one within a ligand or the loss of H2 or HX, may need less.", "breaks": [{"parts": [{"species": "RuFCl", "name": "chlorofluororuthenium", "spins": {"RuFCl": "quintet", "RuFCl⁺": "quartet", "RuFCl⁻": "quartet"}, "in_ωB97M-V_eV": {"adiabatic ionisation energy": 10.1, "adiabatic electron affinity": 2.36}}, {"species": "F", "name": "fluorine atom", "spins": {"F": "doublet", "F⁺": "triplet", "F⁻": "singlet"}, "in_ωB97M-V_eV": {"adiabatic ionisation energy": 17.43, "adiabatic electron affinity": 3.34}}], "thresholds": [{"bond dissociation energy at 0 K": "RuF2Cl → RuFCl + F", "eV": {"ωB97M-V": 3.36, "PBE0-D3(BJ)": 3.36, "r²SCAN-D4": 3.69, "B2GP-PLYP-D3(BJ)": 3.33, "CCSD(T)": 3.32}, "agreement": "They agree on its sign, and span 0.37 eV (11% of ωB97M-V's).", "of_which_eV": {"zero-point": -0.06, "spin–orbit": 0.0}}, {"dissociative ionisation": "e⁻ + RuF2Cl → RuFCl⁺ + F + 2 e⁻", "eV": {"ωB97M-V": 13.46, "PBE0-D3(BJ)": 13.38, "r²SCAN-D4": 13.49, "B2GP-PLYP-D3(BJ)": 13.39, "CCSD(T)": 13.48}, "agreement": "They agree on its sign, and span 0.11 eV (1% of ωB97M-V's).", "of_which_eV": {"zero-point": -0.06, "spin–orbit": -0.12}, "dissociation_energy_of_RuF2Cl⁺_into_these_in_ωB97M-V_eV": 3.0}, {"dissociative ionisation": "e⁻ + RuF2Cl → RuFCl + F⁺ + 2 e⁻", "eV": {"ωB97M-V": 20.79, "PBE0-D3(BJ)": 20.79, "r²SCAN-D4": 21.22, "B2GP-PLYP-D3(BJ)": 20.7, "CCSD(T)": 20.65}, "agreement": "They agree on its sign, and span 0.57 eV (3% of ωB97M-V's).", "of_which_eV": {"zero-point": -0.06, "spin–orbit": 0.0}, "dissociation_energy_of_RuF2Cl⁺_into_these_in_ωB97M-V_eV": 10.33}, {"dissociative attachment": "e⁻ + RuF2Cl → RuFCl⁻ + F", "eV": {"ωB97M-V": 0.99, "PBE0-D3(BJ)": 1.23, "r²SCAN-D4": 1.53, "B2GP-PLYP-D3(BJ)": 1.0, "CCSD(T)": 1.0}, "agreement": "They agree on its sign, and span 0.54 eV (55% of ωB97M-V's).", "of_which_eV": {"zero-point": -0.08, "spin–orbit": -0.01}, "dissociation_energy_of_RuF2Cl⁻_into_these_in_ωB97M-V_eV": 4.18}, {"dissociative attachment": "e⁻ + RuF2Cl → RuFCl + F⁻", "eV": {"ωB97M-V": 0.02, "PBE0-D3(BJ)": 0.14, "r²SCAN-D4": 0.41, "B2GP-PLYP-D3(BJ)": -0.02, "CCSD(T)": -0.02}, "agreement": "They leave its sign open, as one is within 0.05 eV of zero, and span 0.43 eV.", "of_which_eV": {"zero-point": -0.06, "spin–orbit": 0.0}, "dissociation_energy_of_RuF2Cl⁻_into_these_in_ωB97M-V_eV": 3.21}, {"ion pair": "e⁻ + RuF2Cl → RuFCl⁺ + F⁻ + e⁻", "eV": {"ωB97M-V": 10.12, "PBE0-D3(BJ)": 10.16, "r²SCAN-D4": 10.21, "B2GP-PLYP-D3(BJ)": 10.04, "CCSD(T)": 10.14}, "agreement": "They agree on its sign, and span 0.17 eV (2% of ωB97M-V's).", "of_which_eV": {"zero-point": -0.06, "spin–orbit": -0.12}}]}, {"parts": [{"species": "RuF2", "name": "ruthenium difluoride", "spins": {"RuF2": "quintet", "RuF2⁺": "quartet", "RuF2⁻": "quartet"}, "in_ωB97M-V_eV": {"adiabatic ionisation energy": 10.29, "adiabatic electron affinity": 2.02}}, {"species": "Cl", "name": "chlorine atom", "spins": {"Cl": "doublet", "Cl⁺": "triplet", "Cl⁻": "singlet"}, "in_ωB97M-V_eV": {"adiabatic ionisation energy": 12.99, "adiabatic electron affinity": 3.59}}], "thresholds": [{"bond dissociation energy at 0 K": "RuF2Cl → RuF2 + Cl", "eV": {"ωB97M-V": 2.43, "PBE0-D3(BJ)": 2.52, "r²SCAN-D4": 2.76, "B2GP-PLYP-D3(BJ)": 2.38, "CCSD(T)": 2.35}, "agreement": "They agree on its sign, and span 0.41 eV (17% of ωB97M-V's).", "of_which_eV": {"zero-point": -0.05, "spin–orbit": -0.04}}, {"dissociative ionisation": "e⁻ + RuF2Cl → RuF2⁺ + Cl + 2 e⁻", "eV": {"ωB97M-V": 12.72, "PBE0-D3(BJ)": 12.83, "r²SCAN-D4": 12.97, "B2GP-PLYP-D3(BJ)": 12.78, "CCSD(T)": 12.84}, "agreement": "They agree on its sign, and span 0.25 eV (2% of ωB97M-V's).", "of_which_eV": {"zero-point": -0.03, "spin–orbit": -0.12}, "dissociation_energy_of_RuF2Cl⁺_into_these_in_ωB97M-V_eV": 2.26}, {"dissociative ionisation": "e⁻ + RuF2Cl → RuF2 + Cl⁺ + 2 e⁻", "eV": {"ωB97M-V": 15.41, "PBE0-D3(BJ)": 15.49, "r²SCAN-D4": 15.78, "B2GP-PLYP-D3(BJ)": 15.27, "CCSD(T)": 15.25}, "agreement": "They agree on its sign, and span 0.53 eV (3% of ωB97M-V's).", "of_which_eV": {"zero-point": -0.05, "spin–orbit": -0.01}, "dissociation_energy_of_RuF2Cl⁺_into_these_in_ωB97M-V_eV": 4.96}, {"dissociative attachment": "e⁻ + RuF2Cl → RuF2⁻ + Cl", "eV": {"ωB97M-V": 0.41, "PBE0-D3(BJ)": 0.7, "r²SCAN-D4": 0.88, "B2GP-PLYP-D3(BJ)": 0.38, "CCSD(T)": 0.34}, "agreement": "They agree on its sign, and span 0.54 eV (132% of ωB97M-V's).", "of_which_eV": {"zero-point": -0.06, "spin–orbit": -0.04}, "dissociation_energy_of_RuF2Cl⁻_into_these_in_ωB97M-V_eV": 3.6}, {"dissociative attachment": "e⁻ + RuF2Cl → RuF2 + Cl⁻", "eV": {"ωB97M-V": -1.16, "PBE0-D3(BJ)": -1.0, "r²SCAN-D4": -0.81, "B2GP-PLYP-D3(BJ)": -1.13, "CCSD(T)": -1.18}, "agreement": "They agree on its sign, and span 0.37 eV (32% of ωB97M-V's).", "of_which_eV": {"zero-point": -0.05, "spin–orbit": 0.0}, "dissociation_energy_of_RuF2Cl⁻_into_these_in_ωB97M-V_eV": 2.03}, {"ion pair": "e⁻ + RuF2Cl → RuF2⁺ + Cl⁻ + e⁻", "eV": {"ωB97M-V": 9.13, "PBE0-D3(BJ)": 9.31, "r²SCAN-D4": 9.4, "B2GP-PLYP-D3(BJ)": 9.27, "CCSD(T)": 9.32}, "agreement": "They agree on its sign, and span 0.27 eV (3% of ωB97M-V's).", "of_which_eV": {"zero-point": -0.03, "spin–orbit": -0.08}}]}], "notes": ["In ωB97M-V the lowest dissociative ionisation here is e⁻ + RuF2Cl → RuF2⁺ + Cl + 2 e⁻, at 12.72 eV. It's the lowest in the other methods too.", "In ωB97M-V the lowest dissociative attachment here is e⁻ + RuF2Cl → RuF2 + Cl⁻, at -1.16 eV. It's the lowest in the other methods too."]}, "structures": [{"species": "RuF2Cl", "spin": "quartet", "⟨S²⟩_in_ωB97M-V": 3.76, "spins_relaxed": ["doublet", "quartet", "sextet"], "starts_relaxed": {"by the learned potential": 54, "by DFT": 17}, "in_ωB97X-D3(BJ)": {"parts": [{"part": "Ru", "count": 1, "Hirshfeld_charge_e": 0.76, "Hirshfeld_spin": 2.53}, {"part": "F", "count": 2, "distances_Å": {"Ru–F": 1.842}, "Hirshfeld_charge_e": -0.28, "Hirshfeld_spin": 0.19}, {"part": "Cl", "count": 1, "distances_Å": {"Ru–Cl": 2.21}, "Hirshfeld_charge_e": -0.2, "Hirshfeld_spin": 0.09}], "angles_degrees": {"Cl–Ru–F": [99], "F–Ru–F": [161]}, "zero_point_energy_eV": 0.14, "harmonic_wavenumbers_cm⁻¹": "135 144 200 423 662 697", "atoms_Å": "Ru 0.000 0.000 0.000; F 1.121 -1.457 0.124; F -1.522 1.038 0.018; Cl 1.486 1.551 -0.520"}}, {"species": "RuF2Cl⁺", "spin": "quintet", "⟨S²⟩_in_ωB97M-V": 6.01, "spins_relaxed": ["singlet", "triplet", "quintet"], "electronic_energies_of_other_low_spins_over_this_one_eV": {"triplet": {"ωB97M-V": 0.03, "PBE0-D3(BJ)": 0.14, "r²SCAN-D4": 0.19, "B2GP-PLYP-D3(BJ)": 0.12}, "singlet": {"ωB97M-V": 0.4, "PBE0-D3(BJ)": 0.51, "r²SCAN-D4": 0.5, "B2GP-PLYP-D3(BJ)": 0.49, "note": "This is a mixture of spins (⟨S²⟩ is 1.00 in ωB97M-V), so the pure singlet's gap may differ much."}}, "starts_relaxed": {"by the learned potential": 60, "by DFT": 25}, "in_ωB97X-D3(BJ)": {"parts": [{"part": "Ru", "count": 1, "Hirshfeld_charge_e": 1.11, "Hirshfeld_spin": 2.92}, {"part": "F", "count": 2, "distances_Å": {"Ru–F": 1.803}, "Hirshfeld_charge_e": -0.16, "Hirshfeld_spin": 0.27}, {"part": "Cl", "count": 1, "distances_Å": {"Ru–Cl": 2.107}, "Hirshfeld_charge_e": 0.2, "Hirshfeld_spin": 0.54}], "angles_degrees": {"Cl–Ru–F": [100, 101], "F–Ru–F": [159]}, "zero_point_energy_eV": 0.156, "harmonic_wavenumbers_cm⁻¹": "133 168 200 496 730 786", "atoms_Å": "Ru 0.000 0.000 0.000; F -0.344 -1.765 -0.131; F -0.269 1.780 -0.101; Cl 1.968 -0.051 0.752"}}, {"species": "RuF2Cl⁻", "spin": "quintet", "⟨S²⟩_in_ωB97M-V": 6.01, "spins_relaxed": ["singlet", "triplet", "quintet"], "electronic_energies_of_other_low_spins_over_this_one_eV": {"triplet": {"ωB97M-V": 0.23, "PBE0-D3(BJ)": 0.23, "r²SCAN-D4": 0.21, "B2GP-PLYP-D3(BJ)": 0.35}}, "starts_relaxed": {"by the learned potential": 44, "by DFT": 24}, "in_ωB97X-D3(BJ)": {"parts": [{"part": "Ru", "count": 1, "Hirshfeld_charge_e": 0.36, "Hirshfeld_spin": 3.4}, {"part": "F", "count": 2, "distances_Å": {"Ru–F": 1.998}, "Hirshfeld_charge_e": -0.45, "Hirshfeld_spin": 0.2}, {"part": "Cl", "count": 1, "distances_Å": {"Ru–Cl": 2.371}, "Hirshfeld_charge_e": -0.47, "Hirshfeld_spin": 0.2}], "angles_degrees": {"Cl–Ru–F": [120], "F–Ru–F": [120]}, "zero_point_energy_eV": 0.094, "harmonic_wavenumbers_cm⁻¹": "66 74 111 291 479 490", "atoms_Å": "Ru 0.000 0.000 0.000; F 0.590 -1.908 0.024; F -1.946 0.440 -0.085; Cl 1.609 1.740 0.074"}}], "notes_on_the_results": {"doubts": ["The triplet of RuF2Cl⁺ lies too close to its quintet to be sure of its spin.", "In the reference determinant of B2GP-PLYP-D3(BJ), RuF2Cl⁻ at the neutral's structure is a mixture of spins (⟨S²⟩ is 2.20, against 2.00 for a pure triplet), which makes B2GP-PLYP-D3(BJ) less sure."]}, "run_times": ["search over shapes, conformers and spins, with the learned potential OrbMol-v2, 2 runs (3 to 4 atoms): 9 to 23 s each on 4 vCPUs (AMD EPYC, Intel Xeon).", "ωB97X-D3(BJ) relaxations of a neutral species, with its vibrations, and its single points in four functionals and with spin–orbit coupling, and its ions at that structure, its Hartree–Fock orbitals and its dipole in small fields, in PySCF, 5 runs (1 to 4 atoms): 14 to 1,518 s each on 4 vCPUs (AMD EPYC).", "CCSD(T) in a quadruple-zeta basis, in PySCF, 6 runs (4 atoms): 407 to 999 s each on 16 vCPUs (AMD EPYC, Intel Xeon).", "search over the ions' shapes, conformers and spins, with the learned potential OrbMol-v2, 3 runs (3 to 4 atoms): 19 to 32 s each on 4 vCPUs (AMD EPYC).", "ωB97X-D3(BJ) relaxations of a cation, with its vibrations, and its single points in four functionals and with spin–orbit coupling, in PySCF, 5 runs (1 to 4 atoms): 10 to 1,172 s each on 4 vCPUs (AMD EPYC).", "ωB97X-D3(BJ) relaxations of an anion, with its vibrations, and its single points in four functionals and with spin–orbit coupling, in PySCF, 5 runs (1 to 4 atoms): 13 to 1,054 s each on 4 vCPUs (AMD EPYC, Intel Xeon).", "CCSD(T) in a quadruple-zeta basis, in PySCF, 12 runs (3 atoms): 112 to 368 s each on 8 vCPUs (AMD EPYC, Intel Xeon).", "CCSD(T) in a quadruple-zeta basis, in PySCF, 6 runs (1 atoms): 6 to 10 s each on 4 vCPUs (AMD EPYC)."]}